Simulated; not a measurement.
{"formula": "LuPd3", "space_group": "Pm-3m", "property": "relaxed structure and ground state", "method": {"name": "LAK", "program": "VASP 6.6.1", "in_general": "The crystal is relaxed with density functional theory in VASP, a plane-wave PAW code, using LAK, a meta-GGA functional, with spin. DFT starts from a learned potential's guess (PET-MAD or PET-OMat) where that lies near the starting structure, and from the starting structure too where the guess goes far. A few collinear magnetic orders are tried wherever a moment survives, and the relaxation keeps the starting symmetry unless such an order lowers it. All this is at 0 K, for perfectly ordered crystals, without zero-point energy, spin–orbit coupling, a Hubbard U or long-range dispersion forces. VASP gives the energies, forces and stresses, and our own optimiser moves the atoms and the cell, with the stress corrected for the finite cutoff."}, "structure": {"cell": {"a": 4.145}, "sites": [["Lu", "1a", 0, 0, 0], ["Pd", "3c", 0, 0.5, 0.5]], "relaxed_in": "LAK", "starting_structure": "a measured one from the Crystallography Open Database", "before_relaxation": {"space_group": "Pm-3m", "cell": {"a": 4.029}, "sites": [["Lu", "1a", 0, 0, 0], ["Pd", "3c", 0, 0.5, 0.5]]}}, "values": {"volume_Å3_per_atom": 17.8, "density_g_per_cm3": 11.53, "formation_energy_eV_per_atom": -0.818, "band_gap_eV": 0.0, "magnetic_order": "none"}, "measured": ["Measured at an unlisted temperature: a = 4.029 Å (Erdmann and Keller, Journal of Solid State Chemistry 7, 40, 1973; COD 1523562). The relaxed volume is 8.9% larger."], "notes_on_the_results": {"notes": ["Relaxed LuPd₃: space group Pm-3m, 4 atoms in the primitive cell, 17.80 Å³ per atom, 11.53 g/cm³", "Neighbours: Lu has 12 Pd at 2.93 Å [cuboctahedron]. Pd has 4 Lu at 2.93 Å and 8 Pd at 2.93 Å [cuboctahedron].", "Formation energy: −0.818 eV per atom, from hcp Lu (space group P6_3/mmc, ferromagnetic in LAK, unlike the real metal) and fcc Pd (space group Fm-3m, ferromagnetic in LAK, unlike the real metal).", "Magnetism: no moments. No lower state came from starting with parallel spins.", "Band gap (LAK): none, so it is a metal. The density of states at the Fermi level, averaged over about 0.1 eV, is 0.29 per eV per atom."]}, "run_times": {"this_calculation": ["VASP, LAK single point, 3 runs (4 atoms, light settings): from 55 s (500 k-points) to 94 s (5×5×5 k-mesh, spin-polarised) on 4 vCPUs (AMD EPYC), summing to 3.9 min.", "The learned potential PET-OMat, finite-difference Hessian to precondition DFT's relaxation, 2 runs (4 atoms): 8 to 10 s each on 4 vCPUs (AMD EPYC).", "VASP, LAK relaxation (4 atoms, 500 k-points, 4 steps): 5.3 min on 4 vCPUs (AMD EPYC).", "VASP, LAK relaxation (4 atoms, 1,458 k-points, 3 steps): 5.5 min on 16 vCPUs (AMD EPYC).", "VASP, LAK single point with band energies (4 atoms, 686 k-points, bands at 78 k-points): 3.4 min on 4 vCPUs (Intel Xeon).", "Together these used 2.3 vCPU-hours."]}}